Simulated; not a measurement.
{"film": "amorphous In₂O₃", "guest": "Sc", "method": "Plane-wave PAW DFT in our DFT code, at Γ, in fixed periodic cells with one added atom of the guest. Many starts were proposed by a learned potential, and r²SCAN found every structure here, with a cutoff of 330 eV, coarse grids and a held total spin. Energies are single points at those structures, with a free spin and the program's search for lower electronic states, in r²SCAN, r²SCAN+rVV10 and PBEsol at 570 eV, and in HSE06 and DD-PBE0 at 510 eV. (The cutoffs are smooth, and the program's warnings quote their upper ends, 10% higher.) Another method may prefer another site, spin or path than r²SCAN's. DD-PBE0 is PBE0 with 1/ε∞ of exact exchange, here 0.23. A full shell with a wide gap was tested for a magnetic state only in r²SCAN. There is no spin–orbit coupling, and no thermal or zero-point term. A cell's highest filled and lowest empty Kohn–Sham levels are given where they lie at the guest, shifted for its images, which can put them outside the gap.", "cells": "The film is modelled by 6 periodic cells, with no surface, which were chosen from 8 for a low energy and a wide gap. First the learned potential PET-MAD-S 1.6 quenched them from the melt at a median rate of about 60 K/ps, with springs to keep hot anions from pairing. r²SCAN, in an earlier build of our DFT code, then aged each by keeping whichever of over 100 local disturbances lowered it, and r²SCAN+rVV10 relaxed it to zero stress. This record uses 2 of them.", "check_against_measurements": "We found no measured energy of solution or charge level to check these against. Ten ions' bonds in silica, two silicate glasses and As₂Se₃ were a mean of 3.7% from those in X-ray absorption, and mostly too long, which missed our mark of 3%. The measured ions have compensating charges nearby, which these lack, and six are in a glass of another composition.", "known_errors": "Cells scatter by a median 0.14 eV, and in 10 trials another seed's first search moved the stablest energy by a mean of 0.15 eV (each about 6% of a typical one), and at worst by 0.65 eV. In cells four times as large, 9 energies at charge +1 moved by a mean of 0.02 eV (about 1%), 16 at +2 by 0.10 eV (2%), and 10 at higher charges by 0.25 eV (5%), and at worst by 0.53 eV. About a tenth of charged sites have a potential that is centred away from the guest, and can be further off. VASP's r²SCAN, at the same structures, differed from 21 energies of solution by a mean of 0.04 eV (1.5%). A search twice as hard found a site over 0.1 eV lower for 16 of 81 charges, and ended that much higher for 3. Real films have rarer and deeper sites, and other defects, than a few small cells do, and their density may differ.", "film_alone": {"atoms_in_a_cell": {"In": 42, "O": 63}, "density_g_per_cm3": 7.13, "r²SCAN_permittivity_at_Γ_as_a_median_of_three_cells": {"static": 15.25, "optical": 4.4}, "gap_at_Γ_eV": {"r²SCAN": 1.14, "r²SCAN+rVV10": 1.1, "PBEsol": 0.56, "HSE06": 2.1, "DD-PBE0": 2.64}}, "definitions": "An energy of solution is that of moving one atom from its own crystal (hcp Sc, relaxed in each semilocal method on a dense mesh), or from the vacuum, to the lowest site found in a cell. Any electrons go to or from the middle of that method's gap. A real contact sets another Fermi level, and each eV higher adds the charge × 1 eV, so a negative energy needn't mean that the metal dissolves. A charge is the whole cell's, and needn't be the guest's oxidation state. Its images are corrected by Kumagai and Oba's scheme. Charges from 0 to +3 were tried. A learned potential relaxed over 100 starts in a cell, in its voids and its bonds, and at each charge r²SCAN relaxed the lowest few and some others. In cell 1 r²SCAN also started from low sites found there for Ni, Y and Ga. In cell 2 r²SCAN also started from low sites found there for Al, La and Y. The guest replaces no atom, so a slow reaction with the film could end lower. A charge has values only if r²SCAN leaves no loose electron, hole or spin in the film in at least half of the cells, though the film's own bonds may take up or give a pair of electrons. A level under 0 or over the gap lies in a band. Two of the film's atoms count as bonded up to 0.33 Å over their covalent radii's sum, unless both are Si, Ge, B or P and they share two or more N, O or C neighbours. A bond is listed as broken or made only if their distance also changes by over 0.5 Å, and a metal's contacts with metals, Si or Ge aren't listed.", "stablest_charge_at_mid-gap": {"r²SCAN": "+3", "r²SCAN+rVV10": "+3", "PBEsol": "+3", "HSE06": "+3", "DD-PBE0": "+3"}, "its_mean_energy_of_solution_eV": {"from_its_crystal": {"r²SCAN": -8.57, "r²SCAN+rVV10": -8.81, "PBEsol": -8.62}, "from_the_free_atom": {"r²SCAN": -12.58, "r²SCAN+rVV10": -13.0, "PBEsol": -13.15, "HSE06": -12.94, "DD-PBE0": -12.96}}, "references'_moments_μB": {"the_free_atom": 1.0, "an_atom_of_its_crystal": {"r²SCAN": 0.7, "r²SCAN+rVV10": 0.7, "PBEsol": 0.0}}, "methods_agree_on": {"the_sign_from_its_crystal": true, "the_sign_from_the_free_atom": true}, "by_charge": {"+3": {"mean_from_its_crystal_eV": {"r²SCAN": -8.57, "r²SCAN+rVV10": -8.81, "PBEsol": -8.62}, "mean_from_the_free_atom_eV": {"r²SCAN": -12.58, "r²SCAN+rVV10": -13.0, "PBEsol": -13.15, "HSE06": -12.94, "DD-PBE0": -12.96}, "r²SCAN_lowest_sites": {"cell 1": {"from_its_crystal_eV": -7.59, "charge_correction_in_that_eV": 0.86, "film's_bonds_changed": {"broken": {"In–O": 11}, "made": {"In–O": 9}}, "neighbours_Å": "O 2.04, O 2.07, O 2.10, O 2.22, O 2.23, O 2.24, O 2.85", "guest's_Bader_charge_e": 2.08, "cell's_moment_μB": 0, "atoms_within_3.6_Å_of_the_guest_xyz": "O 1.90 -0.58 -0.46; O -0.57 -1.42 1.40; O -1.85 0.89 0.45; O -0.45 0.82 -2.01; O -0.90 -1.65 -1.20; O 0.67 2.13 0.22; In -2.38 -0.10 -1.47; O 1.67 0.29 2.30; In 2.56 1.45 -0.29; In 0.35 -2.94 0.08; In -1.17 2.74 1.22; In 0.12 -0.73 3.28; In 0.26 2.87 -1.93"}, "cell 2": {"from_its_crystal_eV": -9.55, "charge_correction_in_that_eV": 1.0, "film's_bonds_changed": {"broken": {"In–O": 9}, "made": {"In–O": 8}}, "neighbours_Å": "O 2.03, O 2.09, O 2.10, O 2.19, O 2.21, O 2.25, O 2.50", "guest's_Bader_charge_e": 2.06, "cell's_moment_μB": 0, "atoms_within_3.6_Å_of_the_guest_xyz": "O 0.63 -1.64 -1.01; O -0.59 1.73 -1.01; O 1.88 0.79 -0.49; O -0.97 1.12 1.62; O -1.99 -0.51 -0.81; O 1.29 -0.49 1.78; O -1.06 -1.71 1.49; In 0.84 -2.51 1.27; In -2.81 0.37 0.99; In 0.01 2.90 0.80; In 2.20 -0.51 -2.08; In -0.18 -0.23 3.18; In -2.02 0.79 -2.50; In 3.02 0.64 1.28"}}}}, "charges_with_no_value": {"0": "In r²SCAN an electron lies in the film, away from the guest, in most or all of the cells.", "+1": "In r²SCAN an electron lies in the film, away from the guest, in most or all of the cells.", "+2": "In r²SCAN an electron lies in the film, away from the guest, in most or all of the cells."}, "run_times": ["the guest's starting places, by geometry alone, 2 runs: 8 to 9 s each on 4 vCPUs (AMD EPYC 9755).", "relaxations with a learned potential, and not DFT, 16 runs (106 atoms): 3 to 14 s each on one shared H100.", "relaxations at each charge, in r²SCAN at the searches' cutoff, in our DFT code, 2 runs (106 atoms): 49 to 50 s each on one H100.", "relaxations at each charge, in r²SCAN at the searches' cutoff, in our DFT code, 4 runs (106 atoms): 1 to 399 s each on 4 vCPUs (AMD EPYC 9755).", "single points in r²SCAN, then r²SCAN+rVV10, then PBEsol, with the search for lower states, in our DFT code, 4 runs (105 to 106 atoms): 98 to 282 s each on 8 vCPUs (AMD EPYC, AMD EPYC 9755).", "single points in HSE06, then DD-PBE0, with the search for lower states, in our DFT code, 2 runs (105 atoms): 24 to 28 s each on one H200.", "relaxations of the film with the guest taken out, in r²SCAN at the searches' cutoff, in our DFT code, 3 runs (105 atoms): 80 to 235 s each on 4 vCPUs (AMD EPYC 9755).", "single points in r²SCAN, with the search for lower states, in our DFT code, 3 runs (105 atoms): 53 to 74 s each on 8 vCPUs (AMD EPYC 9755).", "single points in HSE06, then DD-PBE0, with the search for lower states, in our DFT code, 2 runs (106 atoms): 29 to 32 s each on one H100.", "the free atom in r²SCAN, in our DFT code (1 atoms): 70 s on 8 vCPUs (AMD EPYC).", "the free atom in r²SCAN+rVV10, in our DFT code (1 atoms): 98 s on 8 vCPUs (AMD EPYC).", "the free atom in PBEsol, in our DFT code (1 atoms): 54 s on 8 vCPUs (AMD EPYC).", "the free atom in HSE06, in our DFT code (1 atoms): 101 s on 8 vCPUs (AMD EPYC).", "the free atom in DD-PBE0, in our DFT code (1 atoms): 98 s on 8 vCPUs (AMD EPYC 9755).", "the guest's own crystal, relaxed in r²SCAN, in our DFT code (2 atoms): 36 s on 8 vCPUs (AMD EPYC).", "the guest's own crystal, relaxed in r²SCAN+rVV10, in our DFT code (2 atoms): 35 s on 8 vCPUs (AMD EPYC).", "the guest's own crystal, relaxed in PBEsol, in our DFT code (2 atoms): 18 s on 8 vCPUs (AMD EPYC)."]}